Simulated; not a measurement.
{"material": "amorphous SiO₂/largely crystalline HfO₂ with an oxide layer of 75% Lu and 25% Zr", "family": "dipole layers between amorphous silica and largely crystalline hafnia", "design": {"dopant": "Lu", "codopant": "Zr", "share": 25}, "added_cations_1e14_per_cm2": {"Lu": 5.44, "Zr": 1.81}, "method": "Learned potentials made this structure. NEP89 quenched the two films, and PET-MAD relaxed them, and then, with every mass set to 25 u, melted the middle of the stack at 5000 K, held it at 3200 K for 4.5 ps, cooled it to 1400 K in 9 ps and then to 100 K, and relaxed it. r²SCAN at 500 eV (PAW, Γ point, dipole correction) then relaxed it for up to 12 steps, towards 0.12 eV/Å. Atoms tagged 0 stayed where the potentials put them, and those tagged 2 moved as one body. The undoped stacks' and crystalline oxides' values were calculated beforehand in the DFT code, with the same PAW files. A threshold shift is the vacuum step of a blank, which is the same stack with a layer of HfO₂, less this stack's.", "check_against_measurements": "This method missed its check: for six elements, differences between mean shifts were 0.32 V off, where 0.25 was allowed and predicting no change gives 0.44. That supports a large change's direction, and not its size. The other quantities are unchecked. No measured shift was compared for Lu. No measured shift was compared for Zr.", "limits": "There is no silicon channel, gate metal or fixed charge, and the layer was put at the interface by hand. The potentials have no explicit long-range electrostatics. PET-MAD's energies favour large dipoles more than r²SCAN's do, so it probably exaggerates differences between layers. The slab's free faces can set its gap. The melt's height is fixed by an assumed volume for each oxide, which the added thickness mostly repeats.", "note": "This is one small glass. Its step scatters from glass to glass by 0.6 to 1.2 V, depending on the layer, so only the mean of many is a prediction. A state's shares are as the DFT code divides it among the atoms, and another division would give other shares.", "zero_of_the_shifts": "The blank only adds HfO₂ to HfO₂, which should shift nothing, yet its vacuum step lies 0.26 ± 0.05 V from that of the stack with no layer, for an unknown cause. So the zero of these shifts is unsure by about that much, and those from the blank were mostly more negative than the measured ones. This layer's mean shift is negative from the blank and positive from the stack with no layer, so the calculation doesn't show which way it moves a threshold.", "threshold_shift_of_all_cells_V": {"mean": -0.255, "standard_error": 0.071, "cells": 127, "mean_from_the_stack_with_no_layer": 0.009}, "r2SCAN": {"vacuum_step_hafnia_less_silica_eV": -1.379, "slab_gap_eV": 4.325, "highest_filled_state_shares": {"O": 0.93, "Si": 0.03, "Hf": 0.01, "Lu": 0.03, "Zr": 0.0}, "lowest_empty_state_shares": {"O": 0.37, "Si": 0.0, "Hf": 0.22, "Lu": 0.04, "Zr": 0.37}, "threshold_shift_V": -0.527, "largest_force_left_eV_per_angstrom": 0.08, "dopants": {"Lu": {"effective_coordination_number": 4.8, "oxygen_bond_angstrom": 2.184, "share_of_its_oxygens_on_Si": 0.44, "share_of_its_oxygens_on_Hf": 0.68}, "Zr": {"effective_coordination_number": 5.04, "oxygen_bond_angstrom": 2.079, "share_of_its_oxygens_on_Si": 0.1, "share_of_its_oxygens_on_Hf": 0.9}}, "Si_O_Si_bridges": 41, "oxygens_on_one_Si": 14, "O_O_bonds": 0}, "structure_from_the_learned_potentials": {"cell_angstrom": [10.5, 10.5, 29.0], "elements": "O O O O O Si O Si O O O O Si O Si O Si O Si O O O O Si O Si Si Si O Si O O O Si O Si Si O Si Si O O Si O O Si O Si O O O O O O O Si Si O O O O Si O O O O O O Si O O Si O Hf O O O O Hf Hf O O Hf O O Hf O O Hf O Hf O O O O O Hf O Hf O O O O O O O Hf O O O Hf Hf Hf O O Hf O Hf Hf O O O Hf Hf Hf O O O O O O Hf Hf Hf O O Hf O O O O O O Hf Lu O O O O Lu O O Zr O Lu O Lu O O Lu O O O Zr Lu", "tags": "000101110101011001100000000101101110000000101101110011000101111110111101122221211211221121212222121122221221211221121212221111222112111211111212111111111111111111111", "positions_angstrom": [[1.98, 3.914, 7.886], [7.871, 2.614, 8.004], [5.545, 5.747, 6.508], [5.522, 9.579, 13.116], [4.013, 0.08, 5.927], [4.555, 3.839, 12.086], [4.2, 6.817, 8.938], [10.03, 6.162, 10.682], [9.98, 6.447, 5.126], [0.644, 2.843, 11.936], [4.756, 4.007, 8.275], [9.183, 0.793, 9.782], [0.583, 4.335, 8.615], [5.306, 8.289, 10.763], [1.969, 1.83, 12.017], [0.914, 9.46, 8.865], [7.845, 2.907, 6.388], [9.659, 5.239, 12.032], [2.191, 10.351, 9.444], [8.814, 4.104, 5.867], [8.344, 1.584, 5.553], [6.611, 7.559, 8.185], [1.002, 4.284, 5.472], [5.262, 9.753, 6.544], [1.362, 9.98, 6.351], [8.335, 0.04, 6.075], [10.143, 5.045, 5.966], [10.051, 3.768, 12.713], [5.351, 8.254, 5.92], [4.201, 6.148, 14.246], [1.998, 0.951, 13.339], [2.798, 0.661, 8.179], [0.714, 5.28, 9.96], [5.514, 8.1, 12.375], [4.544, 4.716, 13.472], [9.176, 7.733, 5.764], [5.084, 4.227, 6.706], [10.095, 8.07, 7.061], [2.203, 3.553, 6.298], [0.196, 9.522, 7.416], [6.27, 3.27, 6.138], [4.989, 9.603, 8.131], [7.52, 2.518, 11.862], [9.394, 0.018, 7.33], [7.609, 0.879, 11.997], [4.885, 5.34, 9.393], [2.123, 1.965, 5.993], [2.189, 9.236, 16.437], [8.108, 3.052, 10.46], [5.118, 6.559, 15.57], [6.756, 10.362, 6.415], [8.835, 9.25, 5.146], [0.128, 4.199, 14.14], [7.788, 8.412, 10.254], [10.26, 2.956, 8.788], [2.582, 0.539, 6.58], [6.294, 7.138, 6.637], [3.171, 9.163, 9.887], [7.734, 7.048, 5.956], [10.129, 7.595, 11.47], [6.403, 5.755, 9.846], [7.413, 7.026, 9.531], [9.008, 0.872, 16.546], [8.835, 6.214, 9.589], [1.867, 0.868, 10.668], [10.331, 5.324, 7.568], [4.301, 7.272, 13.077], [4.263, 4.755, 10.774], [8.866, 2.256, 9.248], [5.999, 3.066, 12.049], [3.7, 4.014, 5.889], [4.514, 8.44, 9.331], [8.882, 9.384, 13.481], [1.767, 7.335, 22.346], [5.265, 0.652, 23.874], [0.017, 0.966, 22.048], [5.264, 3.459, 23.812], [1.741, 2.365, 20.272], [8.768, 2.085, 22.342], [9.107, 0.752, 18.696], [8.603, 3.08, 12.96], [1.765, 0.652, 23.869], [5.109, 1.12, 18.334], [0.697, 8.793, 16.089], [5.268, 8.712, 23.82], [5.268, 7.336, 22.351], [1.646, 4.856, 19.751], [0.074, 2.332, 18.274], [3.518, 10.001, 23.446], [1.825, 7.808, 20.103], [0.019, 10.003, 23.444], [8.231, 4.343, 16.246], [3.516, 0.967, 22.054], [8.767, 5.9, 23.872], [5.262, 5.899, 23.874], [7.021, 8.744, 21.869], [1.842, 1.308, 18.553], [0.017, 6.219, 22.052], [8.984, 5.928, 17.271], [5.276, 7.675, 20.206], [1.765, 5.899, 23.867], [3.516, 6.219, 22.052], [1.763, 3.459, 23.807], [7.016, 6.22, 22.059], [8.692, 9.144, 17.961], [3.51, 3.489, 21.857], [0.014, 4.748, 23.436], [3.609, 5.349, 18.133], [0.016, 8.739, 21.866], [8.839, 2.281, 20.229], [10.469, 3.695, 19.76], [3.513, 4.749, 23.438], [5.266, 2.085, 22.345], [7.209, 1.472, 18.39], [0.513, 5.118, 17.002], [7.018, 10.002, 23.45], [8.746, 4.576, 19.018], [1.766, 2.084, 22.338], [7.153, 8.425, 19.536], [1.77, 8.71, 23.815], [8.766, 3.461, 23.81], [0.012, 3.49, 21.853], [3.609, 3.953, 19.689], [1.55, 4.5, 15.419], [10.25, 8.578, 19.749], [5.586, 9.498, 18.462], [7.015, 3.493, 21.859], [7.017, 0.97, 22.06], [8.768, 8.711, 23.824], [7.167, 6.867, 17.988], [0.509, 10.309, 19.012], [7.015, 4.75, 23.443], [6.995, 3.379, 19.643], [3.656, 8.752, 19.694], [6.124, 3.362, 17.564], [8.772, 0.653, 23.871], [7.13, 10.474, 13.783], [2.62, 2.959, 15.613], [5.537, 4.765, 19.693], [5.318, 2.23, 20.179], [8.684, 7.364, 20.298], [3.526, 8.743, 21.864], [4.95, 0.639, 16.423], [8.768, 7.338, 22.352], [3.233, 1.077, 15.032], [3.347, 9.24, 15.313], [2.911, 8.362, 17.697], [2.683, 5.989, 14.821], [3.349, 2.739, 12.075], [5.587, 5.445, 17.469], [8.57, 9.943, 20.147], [3.448, 0.165, 19.32], [7.59, 2.459, 16.334], [2.08, 0.356, 16.743], [8.836, 7.185, 13.341], [8.997, 7.168, 15.559], [1.769, 6.395, 18.26], [10.302, 7.144, 18.352], [6.906, 7.346, 12.74], [5.253, 8.894, 16.294], [6.859, 1.731, 14.682], [7.146, 9.379, 15.524], [3.504, 2.518, 18.271], [9.169, 9.214, 16.043], [9.073, 9.72, 11.077]]}, "structure_after_r2SCAN": {"cell_angstrom": [10.5, 10.5, 29.0], "elements": "O O O O O Si O Si O O O O Si O Si O Si O Si O O O O Si O Si Si Si O Si O O O Si O Si Si O Si Si O O Si O O Si O Si O O O O O O O Si Si O O O O Si O O O O O O Si O O Si O Hf O O O O Hf Hf O O Hf O O Hf O O Hf O Hf O O O O O Hf O Hf O O O O O O O Hf O O O Hf Hf Hf O O Hf O Hf Hf O O O Hf Hf Hf O O O O O O Hf Hf Hf O O Hf O O O O O O Hf Lu O O O O Lu O O Zr O Lu O Lu O O Lu O O O Zr Lu", "tags": "000101110101011001100000000101101110000000101101110011000101111110111101122221211211221121212222121122221221211221121212221111222112111211111212111111111111111111111", "positions_angstrom": [[1.98, 3.914, 7.886], [7.871, 2.614, 8.004], [5.545, 5.747, 6.508], [5.132, 9.5, 13.017], [4.013, 0.08, 5.927], [4.423, 3.675, 11.965], [4.145, 6.792, 8.89], [9.962, 6.084, 10.624], [9.98, 6.447, 5.126], [0.452, 2.801, 11.78], [4.756, 4.007, 8.275], [9.205, 0.758, 9.752], [0.583, 4.335, 8.615], [5.266, 8.251, 10.678], [1.749, 1.777, 11.897], [0.914, 9.46, 8.865], [7.845, 2.907, 6.388], [9.44, 5.116, 11.905], [2.179, 10.339, 9.41], [8.814, 4.104, 5.867], [8.344, 1.584, 5.553], [6.611, 7.559, 8.185], [1.002, 4.284, 5.472], [5.262, 9.753, 6.544], [1.362, 9.98, 6.351], [8.335, 0.04, 6.075], [10.143, 5.045, 5.966], [9.84, 3.657, 12.603], [5.351, 8.254, 5.92], [3.983, 5.965, 14.016], [1.636, 0.765, 13.108], [2.798, 0.661, 8.179], [0.699, 5.254, 9.965], [5.235, 8.017, 12.281], [4.492, 4.548, 13.341], [9.176, 7.733, 5.764], [5.084, 4.227, 6.706], [10.095, 8.07, 7.061], [2.203, 3.553, 6.298], [0.196, 9.522, 7.416], [6.27, 3.27, 6.138], [4.989, 9.603, 8.131], [7.379, 2.341, 11.766], [9.394, 0.018, 7.33], [7.491, 0.704, 11.846], [4.818, 5.317, 9.38], [2.123, 1.965, 5.993], [2.016, 8.911, 16.028], [8.059, 2.961, 10.441], [4.905, 6.403, 15.304], [6.756, 10.362, 6.415], [8.835, 9.25, 5.146], [-0.05, 4.063, 14.016], [7.769, 8.319, 10.343], [10.26, 2.956, 8.788], [2.582, 0.539, 6.58], [6.294, 7.138, 6.637], [3.15, 9.155, 9.869], [7.734, 7.048, 5.956], [10.101, 7.482, 11.428], [6.318, 5.751, 9.883], [7.359, 6.987, 9.54], [8.833, 0.62, 16.136], [8.77, 6.154, 9.524], [1.758, 0.893, 10.533], [10.331, 5.324, 7.568], [4.029, 7.07, 12.817], [4.139, 4.651, 10.699], [8.874, 2.224, 9.23], [5.837, 2.858, 11.866], [3.7, 4.014, 5.889], [4.468, 8.42, 9.27], [8.776, 9.236, 13.358], [1.585, 7.03, 21.91], [5.082, 0.347, 23.437], [-0.166, 0.66, 21.611], [5.081, 3.154, 23.375], [1.544, 2.068, 19.828], [8.585, 1.78, 21.905], [8.925, 0.471, 18.302], [8.42, 2.919, 12.913], [1.582, 0.347, 23.432], [4.928, 0.866, 17.919], [0.527, 8.456, 15.694], [5.086, 8.407, 23.383], [5.086, 7.031, 21.914], [1.501, 4.578, 19.413], [-0.11, 2.04, 17.837], [3.335, 9.696, 23.009], [1.656, 7.526, 19.694], [-0.164, 9.698, 23.007], [7.91, 4.171, 15.905], [3.334, 0.661, 21.617], [8.585, 5.594, 23.435], [5.08, 5.593, 23.437], [6.838, 8.439, 21.432], [1.658, 1.009, 18.097], [-0.166, 5.913, 21.615], [8.778, 5.697, 16.933], [5.09, 7.368, 19.772], [1.583, 5.594, 23.43], [3.334, 5.914, 21.615], [1.581, 3.154, 23.37], [6.834, 5.915, 21.622], [8.514, 8.888, 17.583], [3.328, 3.184, 21.42], [-0.168, 4.443, 22.999], [3.39, 4.971, 17.631], [-0.166, 8.434, 21.429], [8.677, 2.001, 19.807], [10.311, 3.417, 19.303], [3.33, 4.444, 23.001], [5.083, 1.779, 21.908], [7.052, 1.228, 17.98], [0.303, 4.722, 16.819], [6.836, 9.697, 23.013], [8.522, 4.284, 18.638], [1.583, 1.779, 21.901], [6.973, 8.15, 19.127], [1.588, 8.405, 23.378], [8.583, 3.155, 23.374], [-0.171, 3.185, 21.416], [3.414, 3.636, 19.267], [1.428, 4.179, 15.255], [10.067, 8.314, 19.33], [5.415, 9.256, 18.113], [6.832, 3.188, 21.422], [6.834, 0.665, 21.623], [8.586, 8.406, 23.387], [6.966, 6.604, 17.606], [0.331, 10.027, 18.58], [6.832, 4.444, 23.006], [6.826, 3.093, 19.255], [3.488, 8.491, 19.288], [5.862, 3.01, 17.135], [8.589, 0.348, 23.434], [6.893, 10.214, 13.563], [2.45, 2.601, 15.276], [5.342, 4.466, 19.254], [5.132, 1.94, 19.762], [8.508, 7.076, 19.866], [3.343, 8.437, 21.427], [4.753, 0.321, 16.044], [8.586, 7.033, 21.915], [3.112, 0.741, 14.612], [3.161, 8.911, 14.901], [2.752, 8.068, 17.299], [2.484, 5.705, 14.589], [3.173, 2.617, 12.057], [5.425, 5.121, 17.074], [8.413, 9.673, 19.766], [3.252, -0.112, 18.904], [7.417, 2.239, 15.964], [1.908, 0.03, 16.322], [8.616, 7.016, 13.126], [8.814, 6.932, 15.257], [1.614, 6.115, 17.924], [10.147, 6.889, 17.934], [6.635, 7.375, 12.767], [5.064, 8.611, 15.972], [6.597, 1.479, 14.373], [6.966, 9.131, 15.26], [3.312, 2.219, 17.856], [9.042, 9.024, 15.655], [9.128, 9.658, 11.051]]}, "run_times": ["melt and quench of 2 cells with the learned potential PET-MAD, 64 runs (165 atoms): 2,137 to 4,841 s each on 4 vCPUs (AMD EPYC, Intel Xeon).", "r²SCAN relaxation, 127 runs (165 atoms): 140 to 736 s each on 16 vCPUs (AMD EPYC, Intel Xeon).", "HSE06 single point, 4 runs (165 atoms): 404 to 910 s each on 16 vCPUs (AMD EPYC, Intel Xeon)."]}